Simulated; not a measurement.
{"formula": "C9H12O4", "space_group": "P1", "property": "refractive index and optical absorption", "method": {"name": "r²SCAN+rVV10 by independent particles, moved to HSE06's gap, without excitons, local fields, phonons or spin–orbit coupling", "program": "dft", "known_error": "In our tests on three crystals of molecules or rare-gas atoms the refractive index was 6 to 9% too high, partly because their relaxed cells are denser than the measured ones."}, "notes": ["Local fields, which are strong in a molecule or a molecular ion, would lower the index most along its bonds, and can halve the birefringence, though they hardly changed a carbonate's.", "The onsets rest on HSE06's gap, which is too narrow in such crystals, and leave out excitons, which lower a real edge and so take back much of that error, or reverse it. In our two tests, that gap lay 0.3 and 0.4 eV above the measured edge of absorption.", "Coordinates of k are in the reciprocal axes of the conventional cell.", "The remaining notes are on the crystal's structure and ground state.", "In a crystal of molecules, the gap in r²SCAN+rVV10 was typically 35 to 45% narrower than by G₀W₀ in our tests."], "structure": {"cell": {"a": 5.346, "b": 7.424, "c": 11.159, "alpha": 77.76, "beta": 80.92, "gamma": 77.9}, "sites": [["C", "1a", 0, 0, 0], ["C", "1a", 0.0292, 0.5553, 0.416], ["C", "1a", 0.0815, 0.6037, 0.0368], ["C", "1a", 0.1454, 0.2772, 0.5338], ["C", "1a", 0.1834, 0.4694, 0.8395], ["C", "1a", 0.1696, 0.8826, 0.0937], ["C", "1a", 0.208, 0.695, 0.1116], ["C", "1a", 0.2375, 0.6091, 0.908], ["C", "1a", 0.3119, 0.9762, 0.1565], ["C", "1a", 0.3465, 0.1606, 0.612], ["C", "1a", 0.6171, 0.6588, 0.5604], ["C", "1a", 0.7333, 0.2071, 0.3011], ["C", "1a", 0.7152, 0.9765, 0.8444], ["C", "1a", 0.8721, 0.4784, 0.3459], ["C", "1a", 0.8785, 0.2928, 0.3676], ["C", "1a", 0.8987, 0.5722, 0.5468], ["C", "1a", 0.9215, 0.8757, 0.9244], ["C", "1a", 1.0292, 0.1637, 0.4648], ["H", "1a", 0.0481, 0.4642, 0.0819], ["H", "1a", 0.091, 0.6839, 0.3651], ["H", "1a", 0.1018, 0.1019, 0.9368], ["H", "1a", 0.1812, 0.0631, 0.4237], ["H", "1a", 0.281, 0.3292, 0.8774], ["H", "1a", 0.2613, 0.06, 0.6847], ["H", "1a", 0.2547, 0.5021, 0.742], ["H", "1a", 0.3441, 0.6085, 0.1721], ["H", "1a", 0.432, 0.2504, 0.653], ["H", "1a", 0.4442, 0.5944, 0.9127], ["H", "1a", 0.4973, 0.0827, 0.5551], ["H", "1a", 0.5464, 0.9408, 0.2764], ["H", "1a", 0.5028, 0.5758, 0.5291], ["H", "1a", 0.5058, 0.247, 0.1787], ["H", "1a", 0.5489, 0.6702, 0.6564], ["H", "1a", 0.5395, 0.0262, 0.9014], ["H", "1a", 0.5903, 0.8, 0.5052], ["H", "1a", 0.6733, 0.8818, 0.7908], ["H", "1a", 0.7525, 0.5731, 0.2805], ["H", "1a", 0.7791, 0.097, 0.7819], ["H", "1a", 0.8285, 0.0814, 0.0442], ["H", "1a", 0.9044, 0.0807, 0.5311], ["H", "1a", 1.0106, 0.6493, 0.5861], ["H", "1a", 0.9768, 0.4705, 0.8471], ["O", "1a", 0.146, 0.7987, 0.8491], ["O", "1a", 0.253, 0.4176, 0.4456], ["O", "1a", 0.3171, 0.146, 0.1254], ["O", "1a", 0.4363, 0.8677, 0.2462], ["O", "1a", 0.6175, 0.3173, 0.2093], ["O", "1a", 0.7242, 0.0377, 0.3308], ["O", "1a", 0.8414, 0.7179, 0.0058], ["O", "1a", 0.94, 0.3789, 0.6074]], "relaxed_in": "r²SCAN+rVV10", "starting_structure": "a measured one from the Crystallography Open Database"}, "values": {"refractive_index_at_long_wavelengths": 1.63, "electronic_permittivity": 2.65, "refractive_index_at_589_nm": 1.65, "refractive_index_at_589_nm_by_polarisation": {"at 45° from a": 1.54, "at 37° from c": 1.62, "at 3° from b": 1.78}, "birefringence_at_long_wavelengths": 0.207, "birefringence_at_589_nm": 0.235, "abbe_number": 39, "onset_of_direct_absorption_at_1_per_μm_eV": 4.55, "onset_above_band_gap_eV": 0.0, "onset_of_direct_absorption_at_10_per_μm_eV": 4.7, "direct_absorption_at_589_nm_per_μm": 0, "efficiency_of_an_ideal_solar_cell_0.5_μm_thick_by_direct_absorption_percent": 0.0}, "ground_state": {"method": "r²SCAN+rVV10", "program": "dft", "energy_above_hull_meV_per_atom": 186, "magnetic_order": "none"}, "notes_on_the_results": {"notes": ["Every transition is moved up by 1.15 eV, which makes the least direct gap 4.55 eV, as in HSE06. That is also its band gap.", "The transition across r²SCAN+rVV10's least direct gap, at the zone-boundary point k = (0, 0.5, 0.5), is weak: its Kane energy 2|p|²/m is 0.03 eV, as a mean over polarisations. The first transition at that point whose mean Kane energy is 1 eV or more lies 0.64 eV higher.", "Some polarisation reaches 1 per μm at 4.55 eV, and at 5.12 eV all of them do, a spread of 0.57 eV. The first polarisation lies at 33° from b and the last at 36° from c, 74° apart. In between, the strongest absorption falls back to 0.73 per μm, at 4.92 eV.", "Up to 12 eV, the mean ε₂, smoothed by 0.1 eV, has 6 peaks, of which the lowest in energy and the most prominent are 0.53 at 4.7 eV, 2.2 at 5.3 eV, 1.4 at 5.8 eV and 0.87 at 7.1 eV.", "The remaining notes are on the crystal's structure and ground state.", "Its volume ends 9% smaller than in the measured structure from which it began. The calculation leaves out thermal and zero-point expansion."]}, "run_times": {"this_property": ["HSE06 single point with band energies (50 atoms, 18 k-points, bands at 6 k-points): 30 s on 16 vCPUs (Intel Xeon).", "r²SCAN+rVV10 single point with independent-particle optics (50 atoms, 48 k-points, 12-point k-mesh for the optics, 182 bands, k·p interpolation between the k-points): 46 s on 16 vCPUs (Intel Xeon).", "r²SCAN+rVV10 single point with independent-particle optics (50 atoms, 48 k-points, 1 k-point for the optics, 67 empty bands): 43 s on 16 vCPUs (Intel Xeon).", "Together these used 32 vCPU-minutes."]}}